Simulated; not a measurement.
{"formula": "Mg5Pt4Zn4", "space_group": "I4/m", "property": "optical response and colour of a metal", "method": {"name": "r²SCAN", "program": "dft", "known_error": "In our tests on 21 metals, its reflectance near 633 nm missed the measured one by 4 percentage points in the median, but by 19 to 28 in copper, TiN and AuAl₂, and in an earlier test by 38 in VN."}, "notes": ["The spectrum is that of independent particles, without local fields or spin–orbit coupling. The free electrons' damping isn't calculated, but taken as 0.1 eV. The transitions between bands are smeared by 0.1 eV, and their lifetimes, which would smooth peaks and dips, are left out.", "A reflectance is a flat surface's at normal incidence, and the colour is that of its mirror reflection in daylight. They and ε are means over polarisations. The film is free-standing and has that mean ε, and the sunlight is AM1.5G. The sphere is far smaller than the wavelength, and a value for a range is a mean over photon energy.", "The lowest plasmon is taken as the first energy at which ε₁ rises through zero with an ε₂ under 2, or under 5 if that zero is sharp. The strongest peak of energy loss can lie far higher. Over 8 eV ε₁ often grazes zero, so the plasmon can be many eV wide, and another zero could have counted. Its energy hasn't been tested against measurement."], "structure": {"cell": {"a": 10.502, "c": 3.952}, "sites": [["Mg", "2a", 0, 0, 0], ["Mg", "8h", 0.293, 0.369, 0], ["Pt", "8h", 0.0586, 0.2416, 0], ["Zn", "8h", 0.1065, 0.5797, 0]], "relaxed_in": "r²SCAN", "starting_structure": "a calculated one from the Alexandria database"}, "values": {"unscreened_plasma_energy_of_free_electrons_eV": 5.17, "least_unscreened_plasma_energy_over_polarisations_eV": 4.71, "polarisation_of_plasmon_and_onset": "along c", "lowest_plasmon_eV": 8.8, "interband_onset_eV": null, "reflectance_percent": {"450 nm": 63, "550 nm": 66, "633 nm": 72, "650 nm": 73}, "permittivity_at_633_nm": {"ε1": -14, "ε2": 16}, "interband_ε2": {"0.5 eV": 151, "0.75 eV": 83, "1 eV": 40, "1.25 eV": 28, "1.5 eV": 22, "2 eV": 15, "3 eV": 8.8, "5 eV": 4.8}, "plasmonic_quality_−ε1/ε2_at_633_nm": 0.92, "colour_CIELAB": {"L*": 86, "a*": 2, "b*": 4, "C*": 5}, "sunlight_absorbed_by_an_opaque_piece_percent": 27, "daylight_through_a_10_nm_film_percent": 28, "width_of_hyperbolic_range_eV": 0.0, "absorption_of_a_small_sphere_in_water_um2_per_um3": {"400 to 700 nm": 19, "700 to 1350 nm": 3.3}, "mean_interband_ε2_from_800_to_2500_nm": 57}, "ground_state": {"method": "r²SCAN", "program": "dft", "energy_above_hull_meV_per_atom": 37, "magnetic_order": "none"}, "notes_on_the_results": {"notes": ["The free electrons' plasma energy is 5.17 eV (4.7 across c and 6.0 along c). The plasmon is given for light polarised along c, where the crystal conducts best. With the transitions between bands, the lowest plasmon lies at 8.80 eV, where that polarisation's ε₁ rises through zero and ε₂, with the free electrons' part, is 1.9.", "For light polarised along c, the ε₂ of the transitions between bands is already over 1 at 0.3 eV, the lowest energy that is looked at, so no onset is given. A clear window, in which it stays under 1 just above the plasmon, is looked for only where the plasmon lies under 5 eV.", "At 633 nm, depending on the polarisation, it reflects 70% across c and 76% along c, a contrast of 6 points.", "The absorption of a small sphere of it in water has no strong, clear peak between 0.5 and 5 eV, but rises to 106 μm² per μm³ by 5 eV. The sphere's plasmon needs ε₁ near −3.5 and a small ε₂."]}, "run_times": {"this_property": ["r²SCAN single point with independent-particle optics (13 atoms, 324 k-points, 162-point k-mesh for the optics, 173 bands, k·p interpolation between the k-points): 2.0 min on 4 vCPUs (AMD EPYC)."]}}